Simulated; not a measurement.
{"formula": "PbEu3I8", "space_group": "P3m1", "property": "effective masses", "method": {"name": "r²SCAN+rVV10 without spin–orbit coupling or phonons, as the bare bands' conductivity masses, averaged over each edge's carriers at 300 K", "program": "The DFT code and BoltzTraP2 26.3.1", "known_error": "We have no test on magnets or on bands as narrow as its holes', whose masses depend strongly on the functional, and whose real carriers often hop as small polarons."}, "notes": ["A carrier's mass is the harmonic mean over directions.", "The distance to the next band is the least at one k-point, among the states within 0.1 eV of the edge.", "A density-of-states mass is that of one band with both spins which would hold as many carriers.", "Spin–orbit coupling splits a degenerate valence top, and can make the holes' density-of-states mass lighter.", "The moments are held in their order, which a real crystal may have lost at 300 K. Another order, even of nearly the same energy, can halve or double a heavy mass.", "Values are capped at 50 mₑ. A heavier mass is only rough, and the interpolation's noise can make it far too light.", "r²SCAN+rVV10 puts europium's filled 4f states too high, so the holes here may be theirs where a real crystal's aren't.", "The remaining notes are on the crystal's structure and ground state.", "r²SCAN can make the volume of a compound of divalent Eu 5% too small.", "r²SCAN puts europium's filled 4f states too high, so the real gap may be much wider than r²SCAN's.", "With spin–orbit coupling a gap in r²SCAN+rVV10 is usually too narrow, so it needn't be nearer the real one than the gap without.", "r²SCAN+rVV10 can choose the wrong magnetic order, or give one to a crystal that really has none."], "caution": "Some of these results are doubtful; see the notes after them.", "structure": {"cell": {"a": 4.623, "c": 28.025}, "sites": [["Pb", "1a", 0, 0, 0], ["Eu", "1a", 0, 0, 0.2494], ["Eu", "1b", "1/3", "2/3", 0.5], ["Eu", "1b", "1/3", "2/3", 0.7502], ["I", "1a", 0, 0, 0.4348], ["I", "1a", 0, 0, 0.6849], ["I", "1b", "1/3", "2/3", 0.1842], ["I", "1b", "1/3", "2/3", 0.9341], ["I", "1c", "2/3", "1/3", 0.0658], ["I", "1c", "2/3", "1/3", 0.3146], ["I", "1c", "2/3", "1/3", 0.5652], ["I", "1c", "2/3", "1/3", 0.8154]], "relaxed_in": "r²SCAN+rVV10", "starting_structure": "a calculated one from the Open Quantum Materials Database"}, "values": {"electron_mass_mₑ": 0.45, "electron_masses_by_direction_mₑ": {"in the ab plane": 0.3, "along c": "over 50"}, "electron_density_of_states_mass_mₑ": 0.58, "effective_density_of_conduction_states_at_300_K_per_cm3": 1.1e+19, "conduction_bottom_at": "A", "distance_to_the_next_conduction_band_of_its_spin_eV": 0.79, "distance_to_the_conduction_bottom_of_the_other_spin_eV": 0.0, "hole_mass_mₑ": 19, "hole_masses_by_direction_mₑ": {"in the ab plane": 12, "along c": "over 50"}, "hole_density_of_states_mass_mₑ": 12, "effective_density_of_valence_states_at_300_K_per_cm3": 1.1e+21, "valence_top_at": "A", "distance_to_the_next_valence_band_of_its_spin_eV": 0.0, "distance_to_the_valence_top_of_the_other_spin_eV": 2.41}, "ground_state": {"method": "r²SCAN+rVV10", "program": "dft", "energy_above_hull_meV_per_atom": 8, "magnetic_order": "ferromagnetic", "kind_of_order_is_decided_in_this_method": false}, "notes_on_the_results": {"notes": ["Spin–orbit coupling, which is left out, takes much of r²SCAN+rVV10's gap, so the real masses may be far from these, and even several times lighter.", "Electrons, whose edge lies at A: 0.30 mₑ in the ab plane and 2500 along c, with a harmonic mean of 0.45. Their density-of-states mass, that of one band with both spins which would hold as many carriers as all their valleys do, is 0.58 mₑ. At the edge's own wavevector, the next band of its spin lies 0.90 eV higher. Among the states within 0.1 eV of the edge, that vertical distance falls to about 0.79 eV. The other spin's edge lies at about the same level.", "Holes, whose edge lies at A: 12.4 mₑ in the ab plane and over 6400 along c, with a harmonic mean of 18.6. Their density-of-states mass, that of one band with both spins which would hold as many carriers as all their valleys do, is 12.2 mₑ. Four bands of one spin meet at the edge, to within 5 meV. The other spin's edge lies about 2.41 eV lower.", "The gap of these bands, 0.44 eV, is well under HSE06's, 2.22, so their edges may be other states than the real ones, or have other shapes.", "The remaining notes are on the crystal's structure and ground state.", "The magnetic order is undecided, since the lowest states are too close to rank with confidence."]}, "run_times": {"this_property": ["r²SCAN+rVV10 single point with band energies, 5 runs (12 atoms, 128 k-points, spin-polarised): from 37 s (bands at 27 k-points) to 6.2 min (bands at 320 k-points) on 16 vCPUs (Intel Xeon), summing to 12 min.", "BoltzTraP2, band interpolation and Boltzmann transport (12 atoms, 23 bands, 61 irreducible k-points): 5 s on 4 vCPUs (AMD EPYC).", "Together these used 3.2 vCPU-hours."]}}